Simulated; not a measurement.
{"formula": "ZrNb2AlB8", "space_group": "P6/mmm", "property": "plasma frequency and Fermi velocity", "method": {"name": "r²SCAN", "program": "The DFT code and BoltzTraP2 26.3.1", "known_error": "In our tests on 28 metals, its plasma frequencies missed the measured ones by 13% in the median and were mostly too high, most of all in the magnets Fe and FeSn, at 1.7 and 2.6 times the measured."}, "notes": ["BoltzTraP2 interpolated the bands from 364 irreducible k-points. The sums over the Fermi surface are at 300 K, without spin–orbit coupling. The plasma frequency is Drude's, unscreened. All electrons are taken to have one mean free path λ, which isn't calculated. Correlations that make electrons heavier are left out."], "values": {"plasma_frequency_eV": 5.11, "rms_fermi_velocity_1e5_m_per_s": 6.65, "resistivity_times_mean_free_path_1e-16_ohm_m2": 13.3, "lowest_plasma_frequency_eV": 4.41, "highest_plasma_frequency_eV": 5.42, "resistivity_times_mean_free_path_along_best_axis_1e-16_ohm_m2": 11.9, "resistivity_times_mean_free_path_along_worst_axis_1e-16_ohm_m2": 17.5}, "structure": {"cell": {"a": 3.061, "c": 13.798}, "sites": [["Zr", "1a", 0, 0, 0], ["Nb", "2e", 0, 0, 0.252], ["Al", "1b", 0, 0, 0.5], ["B", "4h", "1/3", "2/3", 0.1313], ["B", "4h", "1/3", "2/3", 0.3824]], "relaxed_in": "r²SCAN", "starting_structure": "a calculated one, made by putting other elements into a structure from the Materials Project or the Crystallography Open Database and relaxing it with the learned potential PET-OMat"}, "ground_state": {"method": "r²SCAN", "program": "dft", "energy_above_hull_meV_per_atom": 39, "magnetic_order": "none"}, "notes_on_the_results": {"notes": ["The plasma frequency is 5.42 eV in the ab plane and 4.41 along c, with a root mean square of 5.11. On their own k-mesh, these sums have 0.21 states per eV and atom at the Fermi level.", "The resistivity times λ is 11.9 × 10⁻¹⁶ Ω m² in the ab plane and 17.5 along c, with a harmonic mean of 13.3."]}, "run_times": {"this_property": ["r²SCAN single point with band energies (12 atoms, 507 k-points, bands at 81 k-points): 14 s on 4 vCPUs (AMD EPYC).", "r²SCAN single point with band energies, 4 runs (12 atoms, 507 k-points): from 7 s (bands at 144 k-points) to 10 s (bands at 320 k-points) on 16 vCPUs (AMD EPYC), summing to 34 s.", "BoltzTraP2, band interpolation and Boltzmann transport, 3 runs (12 atoms, 7 bands): from 9 s (364 irreducible k-points) to 12 s (144 irreducible k-points) on 4 vCPUs (AMD EPYC), summing to 31 s.", "Together these used 12 vCPU-minutes."]}}